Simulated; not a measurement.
{"formula": "Ba3Cu2O6", "space_group": "I4/mmm", "property": "band gap", "method": {"name": "HSE06, without phonons or spin–orbit coupling", "program": "dft", "known_error": "In our tests on nine magnetic oxides of copper, HSE06's gap was always wider than the measured one, by 1.4 eV on average."}, "notes": ["Whether the gap is direct is judged in the zone of the magnetic cell, which is twice as large as the crystal's primitive cell and folds its bands.", "HSE06 can hold up moments and open a false gap in a compound of more than divalent copper that is really a metal.", "The remaining notes are on the crystal's structure and ground state.", "Without a U, r²SCAN can turn an insulating oxide or halide with moments into a metal.", "r²SCAN can give a metal moments that are too large, or that the real one lacks, and can choose the wrong order."], "values": {"band_gap_eV": 0.85, "gap_type": "indirect", "least_direct_gap_eV": 1.17, "sizes_of_the_largest_moments_within_atomic_spheres_μB": {"Cu": 0.86, "O": 0.39}}, "structure": {"cell": {"a": 3.965, "c": 21.321}, "sites": [["Ba", "2a", 0, 0, 0], ["Ba", "4e", 0, 0, 0.1801], ["Cu", "4e", 0, 0, 0.3982], ["O", "4e", 0, 0, 0.3072], ["O", "8g", 0, 0.5, 0.0887]], "relaxed_in": "r²SCAN", "starting_structure": "a calculated one from the Alexandria database"}, "ground_state": {"method": "r²SCAN", "program": "dft", "energy_above_hull_meV_per_atom": 89, "band_gap_eV": 0.0, "magnetic_order": "antiferromagnetic"}, "notes_on_the_results": {"notes": ["The structure was relaxed as a metal's, since r²SCAN leaves it no gap."]}, "run_times": {"this_property": ["HSE06 single point with band energies, 2 runs (22 atoms, 60 k-points, spin-polarised): 1.8 min (bands at 6 k-points) and 3.0 min (bands at 5 k-points) on 16 vCPUs (AMD EPYC).", "PBEsol+U single point, 6 runs (22 atoms, 15 k-points, spin-polarised): 11 to 19 s each on 4 vCPUs (AMD EPYC), summing to 88 s.", "PBEsol+U search for the lowest filling of the orbitals (22 atoms, 15 k-points, spin-polarised, light settings): 85 s on 4 vCPUs (AMD EPYC).", "HSE06 single point with band energies (22 atoms, 60 k-points, bands at 6 k-points, spin-polarised): 8.5 min on 32 vCPUs (AMD EPYC).", "Together these used 6.0 vCPU-hours."]}}